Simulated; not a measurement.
{"formula": "Pt7Cu", "space_group": "Fm-3m", "property": "lattice thermal conductivity", "of": {"temperature_K": 300}, "method": {"name": "the phonons' Boltzmann equation with three-phonon, four-phonon and isotope scattering but none by electrons, and wave-like tunnelling between branches, on forces from r²SCAN", "program": "The DFT code, phono3py 4.13 and FourPhonon 1.3, with our own scripts for the force constants", "known_error": "In our test on six metals, against the lattice's part in published calculations that have the electrons' scattering, three came within 15% and three were about 2 to 4 times too high, and four carbides and nitrides that we checked for their high values were 4 to 9 times too high."}, "notes": ["The conductivity is a mean over directions, for the perfect lattice as it is at 0 K, whether or not that survives to this temperature.", "The force constants were fitted to the forces in 62 randomly displaced supercells, without the long-range forces of Born charges, which need a gap.", "In r²SCAN the crystal has no gap, or one of under 0.1 eV. Heat that electrons carry, which is most of a good metal's, is left out, and so is their scattering of phonons. In our test, InAs, InSb and black phosphorus, whose calculated gaps are under 0.1 eV, came within 13% of their measured conductivities. Cu, TiC and θ-TaN came within 15% of the lattice's part in published calculations that have that scattering, but W was 4 times as high. Al was about 2 to 3.5 times as high as published even without it.", "The strongest bonds set the cubic forces' share, which says little of a loosely held atom.", "The carriers' medians are weighted by the heat that each mode carries, and that of the free path needn't be the product of the other two. These medians follow whichever modes still carry the heat, so more scattering can raise them.", "Branches are counted from the lowest at each wavevector.", "The phonons' mesh has 1,331 wavevectors, and a listed mode's share of the heat is that of all its equivalent wavevectors together. The modes nearest Γ also stand for the longer waves that the mesh misses, so their shares, and those of the lowest frequencies, depend on the mesh.", "Tunnelling between branches is in the conductivity, and is left out of the shares of the heat and of the medians. Tunnelling isn't calculated again for any figure in grains, with one isotope or without four-phonon scattering.", "The grains' walls are taken to scatter every phonon.", "This cell is nearly made up of copies of a smaller one, whose branches it folds together, so tunnelling's share isn't settled. In our test, on structures that a learned potential relaxed and with its forces, practically pure MgO, Si and AlN in cells of 16 to 64 atoms got 11 to 25% less conductivity than in their own cells, and up to 22% of it counted as tunnelling, against under 1%.", "The heat capacity and the diffusivity too are the vibrations' alone.", "The supercells' electrons are smeared by 0.2 eV, which weakens any anomaly that comes from the Fermi surface.", "Wavevectors q are in the reciprocal axes of the conventional cell.", "The values leave out spin–orbit coupling."], "values": {"conductivity_W_per_m_K": 4.7, "isotopically_pure_conductivity_W_per_m_K": 4.7, "conductivity_in_100_nm_grains_W_per_m_K": 3.7, "lattice_thermal_diffusivity_mm2_per_s": 1.7, "isochoric_heat_capacity_MJ_per_m3_K": 2.7, "heat_carriers": {"median_free_path_nm": 11, "median_speed_km_per_s": 1.7, "median_lifetime_ps": 5.3, "percent_of_heat_capacity_that_carries_half_the_heat": 3.2}, "frequency_below_which_heat_is_carried_cm-1": {"50%": 67, "90%": 141}, "percent_of_heat_by_frequency_cm-1": {"0 to 20": 5, "20 to 40": 21, "40 to 60": 20, "60 to 80": 14, "80 to 100": 9, "100 to 120": 9, "120 to 140": 11, "140 to 160": 6, "over 160": 4}, "percent_of_heat_by_branch": {"1": 16, "2": 13, "3": 30, "4": 3, "5": 1, "6": 5, "7 to 24": 32}, "modes_that_carry_the_most_heat": [{"branch": 3, "at": "q = (2/11, 0, 0)", "equivalent_wavevectors": 6, "frequency_cm-1": 31, "speed_km_per_s": 3.9, "lifetime_ps": 71, "percent_of_heat": 6.4}, {"branch": 3, "at": "q = (1/11, 1/11, 1/11)", "equivalent_wavevectors": 8, "frequency_cm-1": 28, "speed_km_per_s": 4.1, "lifetime_ps": 37, "percent_of_heat": 5.3}, {"branch": 3, "at": "q = (3/11, 1/11, 1/11)", "equivalent_wavevectors": 24, "frequency_cm-1": 51, "speed_km_per_s": 3.8, "lifetime_ps": 19, "percent_of_heat": 5.0}, {"branch": 3, "at": "q = (2/11, 2/11, 0)", "equivalent_wavevectors": 12, "frequency_cm-1": 44, "speed_km_per_s": 3.9, "lifetime_ps": 19, "percent_of_heat": 2.8}, {"branch": 3, "at": "q = (4/11, 2/11, 0)", "equivalent_wavevectors": 24, "frequency_cm-1": 67, "speed_km_per_s": 3.5, "lifetime_ps": 8.9, "percent_of_heat": 1.8}, {"branch": 3, "at": "q = (3/11, 3/11, 1/11)", "equivalent_wavevectors": 24, "frequency_cm-1": 67, "speed_km_per_s": 3.6, "lifetime_ps": 7.7, "percent_of_heat": 1.6}, {"branch": 3, "at": "q = (5/11, 1/11, 1/11)", "equivalent_wavevectors": 24, "frequency_cm-1": 77, "speed_km_per_s": 3.3, "lifetime_ps": 8.0, "percent_of_heat": 1.4}, {"branch": 2, "at": "q = (1/11, 1/11, 1/11)", "equivalent_wavevectors": 8, "frequency_cm-1": 12, "speed_km_per_s": 1.7, "lifetime_ps": 54, "percent_of_heat": 1.4}], "heat_capacity_weighted_anharmonic_linewidth_percent_of_frequency": 1.8, "cubic_forces_at_classical_thermal_displacements_percent_of_harmonic": 15, "four_phonon_percent_of_heat_carrying_phonons_scattering": 7, "tunnelling_percent_of_conductivity": null}, "structure": {"cell": {"a": 7.806}, "sites": [["Pt", "4a", 0, 0, 0], ["Pt", "24d", 0, 0.25, 0.25], ["Cu", "4b", 0.5, 0.5, 0.5]], "relaxed_in": "r²SCAN", "starting_structure": "a measured one from the Crystallography Open Database"}, "ground_state": {"method": "r²SCAN", "program": "dft", "energy_above_hull_meV_per_atom": 0, "magnetic_order": "none"}, "notes_on_the_results": {"notes": ["The conductivity would be 8% higher without four-phonon scattering, and 2% lower in the relaxation-time approximation.", "Our own correction for the longest sound waves, which phono3py's mesh samples poorly, gives 8% of the conductivity.", "A separate calculation of its harmonic spectrum, by frozen waves, found no imaginary mode at its own wavevectors."]}, "run_times": {"this_property": ["Drawing of randomly displaced supercells: 1 s on 4 vCPUs (AMD EPYC).", "r²SCAN single point, 66 runs: from 22 s (24 atoms, 50 k-points) to 3.1 min (40 atoms, 80 k-points) on 16 vCPUs, summing to 88 min.", "phono3py and FourPhonon, phonon Boltzmann transport with three-phonon scattering and randomly sampled four-phonon processes, after a fit of force constants to given forces (8 atoms, 1,331 three-phonon q-points): 64 s on 16 vCPUs (Intel Xeon).", "Together these used 24 vCPU-hours."]}}